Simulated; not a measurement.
{"series": "the reactions of one O vacancy (at O259, a vacancy of O) in a stack of Hf₀.₅Zr₀.₅O₂/SiO₂ on Si(001), by the reagent", "what_changes": "the reagent", "about": "These values are gathered from the members' own records, and the series may have further members that aren't given here. A pair of members is compared in the methods that have both. The methods disagree on it if two put it in opposite orders, each by more than any stated margin, and it's otherwise too close to tell if one is within that margin. Signs are counted likewise. A percentage is null where the mean size is within the margin. Agreement between methods doesn't show that they're right.", "quantities": [{"quantity": "the barrier from the start, in eV", "methods_and_checks": [{"for": ["H that leaves", "a proton that strips its H"], "about": "Plane-wave PAW DFT, with waves that fade out about a cutoff of 510 eV and end at 561, the one k-point (¼, ¼, ¼) and 0.01 eV of Gaussian smearing. A learned potential proposed each route, and r²SCAN and HSE06 each relaxed its ends and its elastic band, unless a member's note says otherwise. The other hybrids are single points on HSE06's path, and the other functionals on r²SCAN's. Each member has its own lowest route, so the partner atoms can differ, as well as what the series changes. A route has a start and an end. Each is this route's own local minimum, with the reactants or the products side by side, and their lowest form can lie well under it. Against 10 measured activation energies of H₂'s reaction with dangling bonds and of the H's loss, with zero-point terms, HSE06 was 0.35 eV off on average (16% of their size). That missed our marks, but beat predicting no change between like cases. The others' mean misses were: HISS 0.36 eV (17%), r²SCAN 0.39 eV (18%). At the Si and Ge of a channel, its barriers counted from H₂ in the gas were on average 0.33 eV too low (21%), and its energies to free an H atom 0.48 eV too high (18%). Some of the measured barriers count from H₂ dissolved in the oxide, which could move that first error by 0.1 eV (6%) either way. Those are all in Si, SiGe, SiC or SiO₂, and no other material's, passivant's or step's energy was checked."}, {"for": ["H₂"], "about": "Plane-wave PAW DFT, with waves that fade out about a cutoff of 510 eV and end at 561, the one k-point (¼, ¼, ¼) and 0.01 eV of Gaussian smearing. A learned potential proposed each route, and r²SCAN and HSE06 each relaxed its ends and its elastic band, unless a member's note says otherwise. The other hybrids are single points on HSE06's path, and the other functionals on r²SCAN's. Each member has its own lowest route, so the partner atoms can differ, as well as what the series changes. A route has a start and an end. Each is this route's own local minimum, with the reactants or the products side by side, and their lowest form can lie well under it. A site alone was relaxed once from the clean stack's structure, with no search for lower forms. Against 10 measured activation energies of H₂'s reaction with dangling bonds and of the H's loss, with zero-point terms, HSE06 was 0.35 eV off on average (16% of their size). That missed our marks, but beat predicting no change between like cases. The others' mean misses were: HISS 0.36 eV (17%), r²SCAN 0.39 eV (18%). At the Si and Ge of a channel, its barriers counted from H₂ in the gas were on average 0.33 eV too low (21%), and its energies to free an H atom 0.48 eV too high (18%). Some of the measured barriers count from H₂ dissolved in the oxide, which could move that first error by 0.1 eV (6%) either way. Those are all in Si, SiGe, SiC or SiO₂, and no other material's, passivant's or step's energy was checked."}], "members": [{"member": "H that leaves", "note": "The step is H in the O vacancy → the vacancy + H on a nearby anion, in a cell of charge +1. In r²SCAN another route's end, with the products placed otherwise, lies 0.44 eV under this one's, so the barrier from there is that much higher.", "HSE06": 2.15, "HISS": 2.36, "r²SCAN": 2.16}, {"member": "H₂", "note": "The step is the O vacancy + H₂ → 2 H on its cations.", "HSE06": 0.41, "HISS": 0.51, "r²SCAN": 0.32, "r²SCAN+rVV10": 0.32, "RPBE": 0.26}, {"member": "a proton that strips its H", "note": "The step is H in the O vacancy + H on a nearby anion → the vacancy + H₂, in a cell of charge +2. In HSE06 the path passes a well of at least 0.38 eV, so it is more than one step, and only one of its tops was climbed.", "HSE06": 0.38, "HISS": 0.43, "r²SCAN": 0.35}], "agreement": {"margin": 0.05, "all methods": {"on_each_member's_sign": {"agree": 3, "disagree": 0}, "on_each_pair's_order": {"agree": 2, "disagree": 0, "too_close_to_tell": 1}}, "HISS against HSE06": {"on_each_member's_sign": {"agree": 3, "disagree": 0}, "on_each_pair's_order": {"agree": 2, "disagree": 0, "too_close_to_tell": 1}, "mean_difference": 0.12, "mean_absolute_difference_as_percent_of_the_mean_size": 12.2, "mean_absolute_difference_in_changes_between_members_as_percent_of_their_mean_size": 9.0}, "r²SCAN against HSE06": {"on_each_member's_sign": {"agree": 3, "disagree": 0}, "on_each_pair's_order": {"agree": 2, "disagree": 0, "too_close_to_tell": 1}, "mean_difference": -0.0367, "mean_absolute_difference_as_percent_of_the_mean_size": 4.4, "mean_absolute_difference_in_changes_between_members_as_percent_of_their_mean_size": 5.6}}}, {"quantity": "the reverse barrier, in eV", "methods_and_checks": [{"for": ["H that leaves", "a proton that strips its H"], "about": "Plane-wave PAW DFT, with waves that fade out about a cutoff of 510 eV and end at 561, the one k-point (¼, ¼, ¼) and 0.01 eV of Gaussian smearing. A learned potential proposed each route, and r²SCAN and HSE06 each relaxed its ends and its elastic band, unless a member's note says otherwise. The other hybrids are single points on HSE06's path, and the other functionals on r²SCAN's. Each member has its own lowest route, so the partner atoms can differ, as well as what the series changes. A route has a start and an end. Each is this route's own local minimum, with the reactants or the products side by side, and their lowest form can lie well under it. Against 10 measured activation energies of H₂'s reaction with dangling bonds and of the H's loss, with zero-point terms, HSE06 was 0.35 eV off on average (16% of their size). That missed our marks, but beat predicting no change between like cases. The others' mean misses were: HISS 0.36 eV (17%), r²SCAN 0.39 eV (18%). At the Si and Ge of a channel, its barriers counted from H₂ in the gas were on average 0.33 eV too low (21%), and its energies to free an H atom 0.48 eV too high (18%). Some of the measured barriers count from H₂ dissolved in the oxide, which could move that first error by 0.1 eV (6%) either way. Those are all in Si, SiGe, SiC or SiO₂, and no other material's, passivant's or step's energy was checked."}, {"for": ["H₂"], "about": "Plane-wave PAW DFT, with waves that fade out about a cutoff of 510 eV and end at 561, the one k-point (¼, ¼, ¼) and 0.01 eV of Gaussian smearing. A learned potential proposed each route, and r²SCAN and HSE06 each relaxed its ends and its elastic band, unless a member's note says otherwise. The other hybrids are single points on HSE06's path, and the other functionals on r²SCAN's. Each member has its own lowest route, so the partner atoms can differ, as well as what the series changes. A route has a start and an end. Each is this route's own local minimum, with the reactants or the products side by side, and their lowest form can lie well under it. A site alone was relaxed once from the clean stack's structure, with no search for lower forms. Against 10 measured activation energies of H₂'s reaction with dangling bonds and of the H's loss, with zero-point terms, HSE06 was 0.35 eV off on average (16% of their size). That missed our marks, but beat predicting no change between like cases. The others' mean misses were: HISS 0.36 eV (17%), r²SCAN 0.39 eV (18%). At the Si and Ge of a channel, its barriers counted from H₂ in the gas were on average 0.33 eV too low (21%), and its energies to free an H atom 0.48 eV too high (18%). Some of the measured barriers count from H₂ dissolved in the oxide, which could move that first error by 0.1 eV (6%) either way. Those are all in Si, SiGe, SiC or SiO₂, and no other material's, passivant's or step's energy was checked."}], "members": [{"member": "H that leaves", "note": "The step is H in the O vacancy → the vacancy + H on a nearby anion, in a cell of charge +1. In r²SCAN another route's end, with the products placed otherwise, lies 0.44 eV under this one's, so the barrier from there is that much higher.", "HSE06": 0.16, "HISS": 0.19, "r²SCAN": 0.09}, {"member": "H₂", "note": "The step is the O vacancy + H₂ → 2 H on its cations.", "HSE06": 2.56, "HISS": 2.82, "r²SCAN": 2.49, "r²SCAN+rVV10": 2.47, "RPBE": 2.34}, {"member": "a proton that strips its H", "note": "The step is H in the O vacancy + H on a nearby anion → the vacancy + H₂, in a cell of charge +2. In HSE06 the path passes a well of at least 0.38 eV, so it is more than one step, and only one of its tops was climbed.", "HSE06": 1.19, "HISS": 1.3, "r²SCAN": 1.23}], "agreement": {"margin": 0.05, "all methods": {"on_each_member's_sign": {"agree": 3, "disagree": 0}, "on_each_pair's_order": {"agree": 3, "disagree": 0}}, "HISS against HSE06": {"on_each_member's_sign": {"agree": 3, "disagree": 0}, "on_each_pair's_order": {"agree": 3, "disagree": 0}, "mean_difference": 0.133, "mean_absolute_difference_as_percent_of_the_mean_size": 10.2, "mean_absolute_difference_in_changes_between_members_as_percent_of_their_mean_size": 9.6}, "r²SCAN against HSE06": {"on_each_member's_sign": {"agree": 3, "disagree": 0}, "on_each_pair's_order": {"agree": 3, "disagree": 0}, "mean_difference": -0.0333, "mean_absolute_difference_as_percent_of_the_mean_size": 4.6, "mean_absolute_difference_in_changes_between_members_as_percent_of_their_mean_size": 4.6}}}, {"quantity": "the reaction energy, in eV", "methods_and_checks": [{"for": ["H that leaves", "a proton that strips its H"], "about": "Plane-wave PAW DFT, with waves that fade out about a cutoff of 510 eV and end at 561, the one k-point (¼, ¼, ¼) and 0.01 eV of Gaussian smearing. A learned potential proposed each route, and r²SCAN and HSE06 each relaxed its ends and its elastic band, unless a member's note says otherwise. The other hybrids are single points on HSE06's path, and the other functionals on r²SCAN's. Each member has its own lowest route, so the partner atoms can differ, as well as what the series changes. A route has a start and an end. Each is this route's own local minimum, with the reactants or the products side by side, and their lowest form can lie well under it. Against 10 measured activation energies of H₂'s reaction with dangling bonds and of the H's loss, with zero-point terms, HSE06 was 0.35 eV off on average (16% of their size). That missed our marks, but beat predicting no change between like cases. The others' mean misses were: HISS 0.36 eV (17%), r²SCAN 0.39 eV (18%). At the Si and Ge of a channel, its barriers counted from H₂ in the gas were on average 0.33 eV too low (21%), and its energies to free an H atom 0.48 eV too high (18%). Some of the measured barriers count from H₂ dissolved in the oxide, which could move that first error by 0.1 eV (6%) either way. Those are all in Si, SiGe, SiC or SiO₂, and no other material's, passivant's or step's energy was checked."}, {"for": ["H₂"], "about": "Plane-wave PAW DFT, with waves that fade out about a cutoff of 510 eV and end at 561, the one k-point (¼, ¼, ¼) and 0.01 eV of Gaussian smearing. A learned potential proposed each route, and r²SCAN and HSE06 each relaxed its ends and its elastic band, unless a member's note says otherwise. The other hybrids are single points on HSE06's path, and the other functionals on r²SCAN's. Each member has its own lowest route, so the partner atoms can differ, as well as what the series changes. A route has a start and an end. Each is this route's own local minimum, with the reactants or the products side by side, and their lowest form can lie well under it. A site alone was relaxed once from the clean stack's structure, with no search for lower forms. Against 10 measured activation energies of H₂'s reaction with dangling bonds and of the H's loss, with zero-point terms, HSE06 was 0.35 eV off on average (16% of their size). That missed our marks, but beat predicting no change between like cases. The others' mean misses were: HISS 0.36 eV (17%), r²SCAN 0.39 eV (18%). At the Si and Ge of a channel, its barriers counted from H₂ in the gas were on average 0.33 eV too low (21%), and its energies to free an H atom 0.48 eV too high (18%). Some of the measured barriers count from H₂ dissolved in the oxide, which could move that first error by 0.1 eV (6%) either way. Those are all in Si, SiGe, SiC or SiO₂, and no other material's, passivant's or step's energy was checked."}], "members": [{"member": "H that leaves", "note": "The step is H in the O vacancy → the vacancy + H on a nearby anion, in a cell of charge +1. In r²SCAN another route's end, with the products placed otherwise, lies 0.44 eV under this one's, so the barrier from there is that much higher.", "HSE06": 1.99, "HISS": 2.17, "r²SCAN": 2.07}, {"member": "H₂", "note": "The step is the O vacancy + H₂ → 2 H on its cations.", "HSE06": -2.16, "HISS": -2.31, "r²SCAN": -2.17, "r²SCAN+rVV10": -2.14, "RPBE": -2.08}, {"member": "a proton that strips its H", "note": "The step is H in the O vacancy + H on a nearby anion → the vacancy + H₂, in a cell of charge +2. In HSE06 the path passes a well of at least 0.38 eV, so it is more than one step, and only one of its tops was climbed.", "HSE06": -0.81, "HISS": -0.87}]}]}